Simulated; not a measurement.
{"material": "amorphous Hf₅₉Si₂₉Y₁₂ oxide", "nominal_atomic_percent": {"Hf": 20.07, "O": 65.99, "Si": 9.86, "Y": 4.08}, "how_its_cells_were_made": "The learned potential PET-MAD-S 1.6 cooled 6 melts of about 100 atoms (starting temperature 4200 to 4500 K) at 93 to 99 K/ps, with its pressure corrected to DFT's, to 45% of their starting temperature, and then to 300 K in a few ps. VASP, in r²SCAN+rVV10 without spin, then relaxed each glass's atoms and volume at 0 K. Springs kept the hot anions from pairing. So fast a quench leaves more disorder than a real glass has, and the composition may really crystallise or unmix.", "cell": "Number 6 of 6. One cell's values scatter about the glass's.", "atoms_in_the_cell": {"Hf": 20, "O": 64, "Si": 9, "Y": 4}, "structure": {"method": "A learned potential's quench, last relaxed in r²SCAN+rVV10 by our DFT code.", "cubic_cell_side_angstrom": 10.674, "positions_angstrom": {"Hf": [[1.24, 1.7, 1.7], [4.99, 6.4, 5.38], [10.37, 4.01, 6.35], [7.4, 9.66, 5.8], [1.75, 6.89, 4.82], [8.6, 1.8, 2.51], [7.84, 9.26, 1.82], [2.36, 2.64, 9.39], [7.82, 1.68, 8.11], [10.02, 9.13, 7.21], [5.4, 1.14, 4.15], [0.44, 10.23, 4.0], [4.7, 1.36, 7.42], [0.2, 5.14, 9.36], [8.12, 6.77, 10.24], [3.16, 9.13, 1.81], [8.43, 6.49, 4.42], [2.63, 8.73, 7.45], [5.58, 4.46, 8.52], [10.62, 7.57, 2.24]], "O": [[1.25, 5.99, 2.06], [4.21, 9.89, 0.42], [0.99, 2.43, 5.84], [8.85, 7.68, 8.42], [3.36, 7.46, 6.1], [0.91, 8.6, 8.72], [1.56, 3.42, 2.79], [6.9, 6.2, 8.67], [4.0, 10.1, 7.66], [6.36, 5.58, 3.93], [8.56, 7.21, 2.44], [9.56, 9.97, 5.25], [3.18, 2.16, 0.69], [7.32, 8.61, 10.66], [5.71, 3.3, 1.12], [7.59, 0.52, 1.49], [10.48, 1.39, 3.36], [1.48, 8.44, 3.41], [7.1, 3.47, 9.64], [10.02, 5.45, 7.61], [8.37, 10.48, 7.43], [2.57, 1.53, 7.66], [4.86, 4.94, 6.69], [4.5, 10.2, 3.33], [9.97, 10.01, 10.05], [3.53, 5.53, 4.24], [9.42, 1.87, 9.22], [4.25, 2.89, 8.84], [3.64, 7.23, 0.8], [4.13, 7.82, 3.38], [3.71, 7.85, 8.91], [1.26, 3.88, 0.28], [1.26, 5.06, 5.47], [7.17, 6.03, 6.23], [9.82, 9.47, 2.46], [0.39, 0.19, 7.5], [10.04, 1.45, 0.97], [0.94, 8.2, 6.22], [1.96, 0.11, 2.46], [8.59, 7.88, 6.05], [6.94, 10.0, 3.74], [4.27, 5.39, 9.69], [6.29, 2.86, 7.29], [9.05, 4.65, 4.83], [1.23, 1.13, 10.19], [6.15, 8.21, 2.21], [4.31, 2.17, 5.54], [6.02, 8.2, 4.97], [6.78, 5.56, 0.66], [1.9, 0.03, 5.43], [3.5, 4.55, 1.59], [1.78, 6.28, 9.74], [6.53, 8.45, 7.41], [10.39, 6.86, 4.16], [10.04, 7.55, 0.13], [0.99, 3.61, 8.33], [7.11, 2.18, 3.91], [8.25, 3.46, 1.56], [1.37, 8.79, 0.77], [6.02, 0.43, 5.98], [6.12, 0.7, 8.77], [4.21, 2.48, 3.08], [9.24, 5.13, 10.38], [8.76, 2.77, 6.64]], "Si": [[0.33, 8.74, 10.22], [5.48, 8.86, 3.56], [3.32, 6.67, 9.98], [4.22, 3.02, 1.56], [1.4, 1.05, 6.59], [10.28, 0.93, 10.13], [7.13, 3.95, 0.52], [7.57, 7.17, 7.41], [1.83, 4.58, 1.65]], "Y": [[7.09, 3.79, 5.46], [5.49, 9.39, 9.4], [5.11, 6.15, 2.11], [2.76, 3.54, 4.76]]}}, "density": {"method": "The volume that VASP's r²SCAN+rVV10 gave after the learned potential's quench.", "known_error": "It was 4% from the measured density (root mean square) in 45 oxide glasses and dense films.", "g_per_cm3": 7.1}, "thermal_conductivity": {"method": "Calculated by the harmonic theory of Allen and Feldman, in r²SCAN+rVV10 without spin, by our plane-wave PAW DFT code. That relaxed the cell's atoms again at its volume, to 0.003 eV/Å, and found its force constants by perturbation theory, at 500 eV and Γ. They were interpolated to 4×4×4 wavevectors, with the long-ranged forces of the Born charges. A mode's diffusivity sums its couplings to the others by the heat flux, and we gave that sum's delta function a Gaussian's standard deviation of 1.3 meV, which is four spacings of the lower half of the modes. The modes have Bose–Einstein statistics, and the structure is frozen at every temperature. Anharmonicity, the long free paths of sound waves, any electrons' heat and a film's interfaces are left out.", "known_error": "It usually reads low, and it failed its check on films. For about 55 bulk oxide glasses at room temperature, it gave a median 0.8 of the measured value, and 0.65 to 1.1 for eight in ten. About a quarter of those were measured as diffusivities, which we multiplied by our own heat capacities. For 19 oxide and nitride films the median was 0.8 too, but that range was 0.5 to 1.6, and it predicted the changes between one laboratory's films no better than assuming none. In–Zn and In–Ga–Zn oxides read 0.45 to 0.75, and no oxide of Hf or Zr could be checked. Other temperatures are nearly unchecked, and the cold values can be much lower still, as Si₃N₄'s was at 100 K.", "at_300_k_w_per_m_k": 0.74, "along_x_y_and_z_at_300_k_w_per_m_k": [0.785, 0.726, 0.71], "by_temperature_w_per_m_k": {"100 K": 0.384, "150 K": 0.518, "200 K": 0.616, "250 K": 0.688, "300 K": 0.74, "400 K": 0.808, "500 K": 0.847, "600 K": 0.871}}, "dielectric_response": {"method": "Perturbation theory in r²SCAN+rVV10 by our DFT code, on a shifted 2×2×2 mesh, with the ions' part from the harmonic modes at Γ. One soft mode can dominate that part in a cell.", "known_error": "These weren't themselves checked against measurements. In 356 oxide cells both constants were a median 2% above those of a method in VASP, whose static constant erred by about 25% against measured oxides. That one was 1.6 to 1.8 times too high for five of nine films with much La or Zr, and only 0.4 to 0.6 of the four highest measured constants, those of Nb₂O₅, SrTa₂O₆, LaLuO₃ and a bismuth borate.", "electronic_dielectric_constant": 3.73, "static_dielectric_constant": 14.1, "mean_born_charges_e": {"Hf": 4.79, "O": -2.24, "Si": 3.51, "Y": 3.91}}, "run_times": ["r²SCAN+rVV10 relaxation, perturbation theory with a field and Allen–Feldman sums in our DFT code (97 atoms): 656 s on 16 vCPUs (AMD EPYC)."]}